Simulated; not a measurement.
{"formula": "LiCe2N3", "space_group": "Immm", "property": "band gap", "method": {"name": "HSE06, without phonons or spin–orbit coupling, but for the values that name the coupling", "program": "dft", "known_error": "In our three tests on gaps that end in an empty f level, HSE06 without spin–orbit coupling lay 0 to 1.1 eV above the measured optical gap."}, "notes": ["HSE06's band edges were sought on its k-mesh, at points where the ground state's bands lie at or near their edges, and where its own levels pointed to a narrower gap. So a place that symmetry doesn't fix is usually taken from those bands, and is only rough.", "Coordinates of k are in the reciprocal axes of the conventional cell."], "structure": {"cell": {"a": 3.628, "b": 4.461, "c": 11.166}, "sites": [["Li", "2a", 0, 0, 0], ["Ce", "4i", 0, 0, 0.3446], ["N", "2d", 0.5, 0, 0.5], ["N", "4j", 0.5, 0, 0.2068]], "relaxed_in": "r²SCAN", "starting_structure": "a calculated one, made by putting other elements into a structure from the Materials Project or the Crystallography Open Database and relaxing it with the learned potential PET-OMat"}, "values": {"band_gap_eV": 1.96, "gap_type": "indirect", "valence_top_at": "Γ", "conduction_bottom_at": "zone-boundary point k = (0, 0, 1)", "least_direct_gap_eV": 2.35, "least_direct_gap_at": "near k = (0, 0, 0.67)", "band_gap_with_spin_orbit_eV": 1.94}, "ground_state": {"method": "r²SCAN", "program": "dft", "energy_above_hull_meV_per_atom": 13, "band_gap_eV": 1.22, "magnetic_order": "none"}, "notes_on_the_results": {"notes": ["The gap with spin–orbit coupling is HSE06's, less the 0.02 eV that the coupling takes from the gap in r²SCAN on this structure."]}, "run_times": {"this_property": ["HSE06 single point with band energies (6 atoms, 243 k-points, bands at 5 k-points): 1.7 min on 16 vCPUs (Intel Xeon).", "r²SCAN+SOC single point with band energies (6 atoms, 120 k-points, with a search for the band edges over many further k-points): 9 s on 16 vCPUs (Intel Xeon).", "Together these used 29 vCPU-minutes.", "Of these, the runs added for a study of the band edges with spin–orbit coupling (methods run: r²SCAN+SOC) used 2.4 vCPU-minutes.", "A calculation may also rest on runs that weren't added for it."]}}